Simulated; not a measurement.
{"formula": "Sc2MnRu3", "space_group": "P6_3/mmc", "property": "orbital make-up of the electronic states", "method": {"name": "r²SCAN, with Löwdin's projections of the states", "program": "our DFT code", "known_error": "In our tests on 61 crystals, our DFT code and VASP agreed within 0.05 eV on a centre and 1 point on a share nine times in ten, but another choice of orbitals often changes a share by 10 to 60% of itself, and typically moves a centre by 0.1 eV, or by 0.3 for an early metal's d and 0.7 for a metal's p."}, "notes": ["Our DFT code projects the states on free atoms' orbitals, made orthogonal by Löwdin's method, and our own script averages over energy, so counts and shares are approximate.", "A shell's centre is the mean energy of the middle 80% of its filled states, over all its element's atoms, and its marks are the means around their 10% and 90% points. Its count includes its share of the bonds, so a formally empty shell has one too.", "Energies are from the Fermi level, and states are counted down to −12 eV, or −17 for Sc 3d. A shell may have gaps between its marks, so its centre is a mean and needn't be a level. Weight in a distant band can pull a mark far out, and the centre too.", "Densities of states are of both spins, and are converged to about 5%, except beside narrow peaks and in dips. Those at the Fermi level are averaged over about 0.1 eV, so beside a steep edge they take in its tail.", "The rest of the states lies in shells that aren't named, such as most elements' outer s, or in no orbital, as between the atoms. Most metals' empty p shells aren't projected on, so their neighbours' counts and shares take in part of that weight.", "The d shell of Sc is wide enough to take in part of the neighbours' states, so its weight in the filled states and at the Fermi level can be too high.", "The remaining notes are on the crystal's structure and ground state.", "r²SCAN can give a metal moments that are too large, or that the real one lacks, and can choose the wrong order."], "caution": "The crystal's structure or ground state is in some doubt; see the notes after the results.", "values": {"filled_shells": {"Sc 3d": {"electrons_per_atom": 1.8, "centre_eV": -2.08, "lower_mark_eV": -4.2, "upper_mark_eV": -0.3}, "Mn 3d": {"electrons_per_atom": 5.6, "centre_eV": -2.78, "lower_mark_eV": -4.4, "upper_mark_eV": -1.0}, "Ru 4d": {"electrons_per_atom": 7.4, "centre_eV": -2.76, "lower_mark_eV": -4.6, "upper_mark_eV": -0.7}}, "states_at_the_fermi_level_per_eV_per_atom": 0.94, "mean_states_per_eV_per_atom_in_ranges_from_the_fermi_level": {"−1.5 to 0 eV": 0.89, "−0.3 to 0 eV": 0.9, "0 to 0.3 eV": 1.02, "0 to 1.5 eV": 0.93}, "shares_at_the_fermi_level_percent": {"Ru 4d": 60, "Sc 3d": 19, "Mn 3d": 9, "the rest": 11}, "states_at_the_fermi_level_per_eV_per_atom_of_its_element": {"Sc 3d": 0.54, "Mn 3d": 0.52, "Ru 4d": 1.13}}, "structure": {"cell": {"a": 5.209, "c": 8.196}, "sites": [["Sc", "4f", "1/3", "2/3", 0.068], ["Mn", "2a", 0, 0, 0], ["Ru", "6h", 0.8281, 0.6562, 0.25]], "relaxed_in": "r²SCAN", "starting_structure": "a calculated one from the Alexandria database"}, "ground_state": {"method": "r²SCAN", "program": "our DFT code", "energy_above_hull_meV_per_atom": 19, "magnetic_order": "antiferromagnetic"}, "notes_on_the_results": {"notes": ["Within 1.5 eV of the Fermi level the density of states, per eV and atom and averaged over about 0.1 eV, is highest (1.14) at −1.25 eV. Within 1.5 eV of the Fermi level it is lowest (0.68) at −0.65 eV.", "The remaining notes are on the crystal's structure and ground state.", "A non-collinear magnetic order, of which none was calculated, is likely to be lower.", "In its magnetic order, a distortion shifts atoms by up to 0.02 Å, which is averaged out in the structure that is given."]}, "run_times": {"this_property": ["Our DFT code, r²SCAN single point with density of states (24 atoms, 140 k-points, 832-point k-mesh for the density of states, spin-polarised): 2.2 min on 16 vCPUs (AMD EPYC)."]}}